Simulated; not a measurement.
{"formula": "Zr3TiO8", "space_group": "I-42m", "property": "Seebeck coefficient against doping and temperature", "of": {"carriers": "holes"}, "method": {"name": "Boltzmann equation at a constant relaxation time, on r²SCAN's bands with spin–orbit coupling", "program": "The DFT code and BoltzTraP2 26.3.1"}, "notes": ["BoltzTraP2 interpolated the bands from 135 k-points that symmetry leaves distinct, and misses further points near the edges by about 1 meV.", "Each mass is that of one parabolic band with as many holes and the same conductivity or Seebeck coefficient.", "The values without an axis are for grains of all orientations side by side.", "While one sign of carrier conducts, the coefficient depends on how the relaxation time changes with energy, and not on its length. The second set of values has scattering in proportion to the density of states, which in doped crystals missed measurements by more, nearly always falling short, and sometimes had the wrong sign.", "Doping only moves the Fermi level in the static crystal's bands, which is crude at 10²¹ per cm³. Phonon drag and polarons are left out, and whether the crystal can be so doped or so heated isn't calculated.", "The remaining notes are on the crystal's structure and ground state.", "In a wide-gap oxide of Ti, V, Nb, Ta, Mo or W, the gap in r²SCAN is typically 0 to 15% below the measured edge of absorption, by our tests."], "caution": "Some of these results are doubtful; see the notes after them.", "structure": {"cell": {"a": 5.041, "c": 10.462}, "sites": [["Zr", "2a", 0, 0, 0], ["Zr", "4d", 0, 0.5, 0.25], ["Ti", "2b", 0, 0, 0.5], ["O", "8i", 0.2073, 0.2073, 0.1572], ["O", "8i", 0.2222, 0.2222, 0.4085]], "relaxed_in": "r²SCAN", "starting_structure": "a calculated one from the Materials Project"}, "values": {"net_doping_per_cm3": [1e+18, 1e+19, 1e+20, 1e+21], "seebeck_coefficient_microvolt_per_K": {"300 K": [703, 506, 315, 158], "600 K": [813, 615, 418, 227], "900 K": [852, 654, 456, 259]}, "seebeck_coefficient_with_scattering_by_density_of_states_microvolt_per_K": {"300 K": [584, 387, 199, 73], "600 K": [720, 522, 326, 152], "900 K": [788, 590, 393, 204]}, "seebeck_coefficient_by_axis_microvolt_per_K": {"a": {"300 K": [679, 482, 292, 138], "600 K": [793, 595, 398, 210], "900 K": [839, 640, 442, 247]}, "c": {"300 K": [742, 544, 352, 180], "600 K": [834, 636, 438, 242], "900 K": [864, 666, 468, 269]}}, "conductivity_over_relaxation_time_1e18_per_ohm_m_s": {"300 K": [0.012, 0.12, 1.2, 11], "600 K": [0.0097, 0.097, 0.97, 9.2], "900 K": [0.0078, 0.078, 0.78, 7.5]}, "conductivity_over_relaxation_time_by_axis_1e18_per_ohm_m_s": {"a": {"300 K": [0.012, 0.11, 1.1, 8.7], "600 K": [0.0075, 0.075, 0.74, 6.7], "900 K": [0.0056, 0.056, 0.55, 5.2]}, "c": {"300 K": [0.014, 0.14, 1.4, 15], "600 K": [0.014, 0.14, 1.4, 14], "900 K": [0.012, 0.12, 1.2, 12]}}, "fermi_level_below_the_valence_band_top_eV": {"300 K": [-0.13, -0.07, -0.01, 0.07], "600 K": [-0.35, -0.23, -0.11, 0.02], "900 K": [-0.59, -0.41, -0.23, -0.04]}, "conductivity_mass_in_electron_masses": {"300 K": [2.3, 2.3, 2.3, 2.6], "600 K": [2.9, 2.9, 2.9, 3.1], "900 K": [3.6, 3.6, 3.6, 3.8]}, "seebeck_mass_in_electron_masses": {"300 K": [5.1, 5.1, 5.3, 6.6], "600 K": [6.0, 6.0, 6.0, 6.0], "900 K": [5.4, 5.4, 5.4, 5.2]}, "highest_power_factor_over_relaxation_time_1e10_W_per_m_K2_s": {"300 K": 27, "600 K": 47, "900 K": 50}, "doping_at_that_power_factor_per_cm3": {"300 K": 1e+21, "600 K": 1e+21, "900 K": 1e+21}, "seebeck_coefficient_at_that_power_factor_microvolt_per_K": {"300 K": 158, "600 K": 227, "900 K": 259}, "gap_of_these_bands_eV": 3.88}, "ground_state": {"method": "r²SCAN", "program": "dft", "energy_above_hull_meV_per_atom": 22, "magnetic_order": "none"}, "notes_on_the_results": {"notes": ["The bands have a gap of 3.88 eV, against a gap of 3.88 eV without spin–orbit coupling.", "Within 0.3 eV of their top, the valence bands have maxima at the zone-boundary point k = (0, 0, 1) (one valley, shared by 2 bands) and at a point near k = (0.57, 0, 0) (4 valleys, 0.05 eV lower). Here k is in the reciprocal axes of the conventional cell. Valleys with a barrier of under 15 meV between them count as one.", "The highest power factor is sought among the dopings of 10¹⁷ to 10²¹ per cm³ that give the coefficient the carriers' own sign, and leave the Fermi level within 0.5 eV of the gap. At 300, 600 and 900 K it is still rising at one of those limits."], "on_the_method": {"known_error": "In our only tests with gaps over 1 eV in r²SCAN, on three oxides and TiCoSb, whose gaps reach 2.2 eV, it fell short of all 14 measured coefficients, typically by a third."}}, "run_times": {"this_property": ["r²SCAN+SOC single point with band energies, 2 runs (12 atoms, 75 k-points): 11 s (bands at 38 k-points) and 25 s (bands at 137 k-points) on 16 vCPUs (AMD EPYC).", "BoltzTraP2, band interpolation and Boltzmann transport (12 atoms, 26 bands, 135 irreducible k-points): 16 s on 4 vCPUs (AMD EPYC).", "BoltzTraP2, band interpolation and search for valleys (12 atoms, 26 bands, 135 irreducible k-points): 4 s on 4 vCPUs (AMD EPYC).", "Together these used 11 vCPU-minutes."]}}